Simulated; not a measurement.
{"formula": "YCu2Si2", "space_group": "I4/mmm", "property": "vacancy", "of": {"defect": "Y vacancy", "charge": 0}, "method": {"name": "r²SCAN supercell, relaxed in a fixed cell", "program": "dft", "known_error": "In 25 pure metals the vacancy's energy was 0.3 eV from the measured one on average and up to 1.1 eV off; no alloy or metallic compound was checked, and of magnetic compounds only two oxides, whose O vacancies were 0.3 and 0.9 eV too high."}, "notes": ["It is in a supercell of 60 atoms that repeats every 9.9 Å.", "In the compound the chemical potential of Y is at most its element's, and wherever it is lower, the vacancy costs less by as much."], "caution": "Some of these results are doubtful; see the notes after them.", "values": {"formation_energy_with_its_atom_put_in_its_element_eV": 4.62, "the_same_with_no_atom_moved_eV": 4.7, "element_as": "hcp Y (space group P6_3/mmc, ferromagnetic in r²SCAN, unlike the real metal; the moments lower that metal by about 40 meV per Y atom)", "change_of_net_moment_muB": 0.0}, "structure": {"cell": {"a": 3.963, "c": 9.922}, "sites": [["Y", "2a", 0, 0, 0], ["Cu", "4d", 0, 0.5, 0.25], ["Si", "4e", 0, 0, 0.3816]], "relaxed_in": "r²SCAN", "starting_structure": "a calculated one from the Materials Project"}, "ground_state": {"method": "r²SCAN", "program": "dft", "energy_above_hull_meV_per_atom": 0, "magnetic_order": "none"}, "notes_on_the_results": {"notes": ["The energy with no atom moved is rough, since it adds the gain by relaxing as found on the relaxation's coarser k-points.", "Relaxing moves the nearest atoms: 8 Si by 0.05 Å inwards; 8 Cu by 0.02 Å outwards.", "The final run's finer k-points lowered the vacancy's energy by 0.11 eV, which is included. A learned potential (PET-OMat) gave DFT its first guess, and found no other low minimum by pushing the atoms around this vacancy."]}, "run_times": {"this_property": ["The learned potential PET-OMat, relaxations of a supercell with a vacancy (59 atoms, 1 defect position): 30 s on 16 vCPUs (AMD EPYC).", "r²SCAN relaxation in a fixed cell, 2 runs (16 k-points, 4 steps): 18 s (60 atoms) and 21 s (59 atoms) on 16 vCPUs (AMD EPYC).", "r²SCAN single point, 4 runs (59 atoms): from 18 s (16 k-points) to 55 s (144 k-points) on 16 vCPUs (AMD EPYC), summing to 2.1 min.", "r²SCAN single point, 2 runs (5 atoms): 7 s (192 k-points) and 13 s (1,728 k-points) on 4 vCPUs (Intel Xeon).", "Together these used 54 vCPU-minutes.", "Its runs, timed or not, include those on the perfect crystal, but not any shared ones behind its element's energy."]}}